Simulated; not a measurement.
{"material": "amorphous SiO₂/largely crystalline HfO₂ with an oxide layer of 75% In and 25% Ho", "family": "dipole layers between amorphous silica and largely crystalline hafnia", "design": {"dopant": "Ho", "codopant": "In", "share": 75}, "added_cations_1e14_per_cm2": {"Ho": 1.81, "In": 5.44}, "method": "Learned potentials made this structure. NEP89 quenched the two films, and PET-MAD relaxed them, and then, with every mass set to 25 u, melted the middle of the stack at 5000 K, held it at 3200 K for 4.5 ps, cooled it to 1400 K in 9 ps and then to 100 K, and relaxed it. r²SCAN in our DFT code at 500 eV (PAW, Γ point, dipole correction) then relaxed it for up to 12 steps, towards 0.12 eV/Å. Atoms tagged 0 stayed where the potentials put them, and those tagged 2 moved as one body. The undoped stacks' and crystalline oxides' values were calculated beforehand in our DFT code, with the same PAW files. A threshold shift is the vacuum step of a blank, which is the same stack with a layer of HfO₂, less this stack's. The learned potential is poor for open 4f shells, so it melted Y in place of Ho, and only the DFT relaxation tells the two apart. There Ho is trivalent, with its 4f electrons held in the core, so their levels are left out of the gap.", "check_against_measurements": "This method missed its check: for six elements, differences between mean shifts were 0.32 V off, where 0.25 was allowed and predicting no change gives 0.44. That supports a large change's direction, and not its size. The other quantities are unchecked. No measured shift was compared for Ho. No measured shift was compared for In.", "limits": "There is no silicon channel, gate metal or fixed charge, and the layer was put at the interface by hand. The potentials have no explicit long-range electrostatics. PET-MAD's energies favour large dipoles more than r²SCAN's do, so it probably exaggerates differences between layers. The slab's free faces can set its gap. The melt's height is fixed by an assumed volume for each oxide, which the added thickness mostly repeats.", "note": "This is one small glass. Its step scatters from glass to glass by 0.6 to 1.2 V, depending on the layer, so only the mean of many is a prediction. A state's shares are as our DFT code divides it among the atoms, and another division would give other shares.", "caution": "Some of these results are doubtful; see the notes after them.", "zero_of_the_shifts": "The blank only adds HfO₂ to HfO₂, which should shift nothing, yet its vacuum step lies 0.26 ± 0.05 V from that of the stack with no layer, for an unknown cause. So the zero of these shifts is unsure by about that much, and those from the blank were mostly more negative than the measured ones. This layer's mean shift is negative from the blank and positive from the stack with no layer, so the calculation doesn't show which way it moves a threshold.", "threshold_shift_of_all_cells_V": {"mean": -0.193, "standard_error": 0.067, "cells": 126, "mean_from_the_stack_with_no_layer": 0.059}, "r2SCAN": {"vacuum_step_hafnia_less_silica_eV": 0.03, "slab_gap_eV": 2.667, "highest_filled_state_shares": {"Si": 0.0, "O": 0.96, "Hf": 0.04, "In": 0.0, "Ho": 0.0}, "lowest_empty_state_shares": {"Si": 0.06, "O": 0.53, "Hf": 0.01, "In": 0.39, "Ho": 0.01}, "threshold_shift_V": -1.297, "largest_force_left_eV_per_angstrom": 0.104, "dopants": {"Ho": {"effective_coordination_number": 5.56, "oxygen_bond_angstrom": 2.247, "share_of_its_oxygens_on_Si": 0.5, "share_of_its_oxygens_on_Hf": 0.6}, "In": {"effective_coordination_number": 4.52, "oxygen_bond_angstrom": 2.119, "share_of_its_oxygens_on_Si": 0.38, "share_of_its_oxygens_on_Hf": 0.62}}, "Si_O_Si_bridges": 42, "oxygens_on_one_Si": 12, "O_O_bonds": 0}, "structure_from_the_learned_potentials": {"cell_angstrom": [10.5, 10.5, 29.0], "elements": "Si O Si O O O O O O Si O O Si O O O Si O O O Si O O O Si O O O O O Si O Si Si Si Si Si Si O O O O O Si Si O O O Si O O Si O Si Si O O Si O Si O O O O Si O O O O O Si O O O O Hf O O O O Hf O O Hf O Hf Hf O O O O O Hf O Hf O Hf O Hf Hf Hf O Hf O Hf O Hf O Hf O O Hf O O Hf O Hf O O O O O O Hf Hf Hf Hf O O O O Hf O O O O O O O O O Hf O O O In In In Ho O O In O In O O In O O O O Ho O O", "tags": "11010110011110111000000011111010111100011100100100101001100110111001000112222112122212121111211211121212221122211211221112111221122222221111221211111111111111111111", "positions_angstrom": [[0.857, 4.298, 12.807], [10.167, 3.76, 11.797], [9.562, 9.841, 6.48], [0.25, 7.735, 15.099], [8.583, 8.67, 5.872], [2.445, 4.527, 12.155], [1.489, 1.42, 12.105], [3.155, 3.699, 8.036], [9.185, 4.072, 5.776], [3.46, 5.666, 11.476], [1.919, 0.374, 9.692], [10.031, 9.052, 12.049], [7.842, 7.725, 9.637], [2.905, 9.26, 7.768], [3.457, 8.882, 10.327], [5.834, 3.062, 10.119], [2.304, 9.368, 9.322], [1.441, 1.63, 7.471], [7.373, 2.01, 5.955], [2.531, 6.176, 7.485], [7.741, 3.559, 6.406], [5.068, 5.57, 7.765], [2.299, 7.861, 5.545], [6.284, 1.317, 8.227], [1.809, 0.438, 13.396], [1.441, 2.85, 9.8], [8.464, 9.268, 10.11], [5.123, 2.806, 12.826], [8.298, 2.092, 12.759], [8.574, 0.166, 7.497], [6.61, 5.877, 11.829], [7.752, 3.458, 8.062], [3.437, 8.622, 11.948], [7.016, 2.523, 9.162], [5.197, 2.148, 11.349], [8.613, 3.266, 11.67], [7.122, 0.737, 6.97], [2.515, 6.272, 5.868], [0.587, 4.054, 7.491], [2.354, 9.551, 12.73], [6.08, 0.815, 11.57], [3.367, 5.597, 9.87], [2.121, 0.061, 5.567], [1.067, 1.28, 5.902], [0.081, 6.125, 14.874], [4.037, 5.784, 5.391], [10.129, 0.573, 5.568], [0.889, 8.602, 9.703], [3.575, 5.255, 8.32], [0.416, 9.106, 6.992], [7.619, 4.569, 11.693], [7.108, 8.424, 6.571], [0.365, 5.77, 13.309], [5.492, 5.781, 6.205], [1.964, 9.177, 6.442], [6.779, 6.878, 10.495], [5.024, 5.416, 11.855], [1.657, 3.068, 8.207], [7.347, 8.009, 8.131], [2.136, 1.638, 10.639], [9.328, 7.098, 9.983], [6.373, 9.893, 6.412], [2.947, 7.068, 12.072], [3.704, 1.869, 10.827], [10.026, 8.485, 10.557], [0.985, 2.749, 5.193], [1.237, 5.369, 5.32], [8.287, 2.304, 10.261], [6.233, 7.219, 5.939], [6.572, 4.59, 5.879], [0.334, 4.105, 5.89], [6.913, 6.734, 13.142], [7.61, 10.046, 18.834], [2.392, 8.219, 21.986], [0.629, 3.285, 23.802], [4.141, 7.105, 22.273], [5.886, 5.698, 21.787], [4.111, 1.616, 20.143], [1.916, 4.119, 19.084], [7.645, 0.478, 23.738], [5.937, 0.686, 19.532], [4.137, 3.289, 23.8], [0.635, 0.476, 23.744], [4.135, 1.854, 22.275], [9.338, 1.599, 18.026], [0.641, 7.102, 22.28], [9.218, 5.968, 19.651], [7.633, 3.288, 23.797], [5.534, 10.064, 15.232], [7.606, 7.074, 20.172], [7.354, 8.065, 15.738], [1.283, 2.239, 17.274], [9.383, 4.438, 23.375], [9.179, 6.969, 17.846], [5.912, 5.921, 19.615], [2.379, 0.442, 21.79], [9.477, 0.344, 19.591], [4.466, 4.722, 18.748], [8.018, 3.066, 18.455], [2.383, 4.437, 23.375], [2.355, 2.177, 19.214], [5.885, 2.97, 21.98], [2.494, 5.956, 19.632], [4.133, 5.729, 23.741], [0.631, 1.852, 22.273], [4.147, 8.537, 23.801], [7.772, 6.297, 16.635], [9.626, 4.394, 18.387], [5.886, 4.439, 23.369], [7.64, 8.538, 23.799], [5.891, 8.222, 21.978], [5.967, 8.295, 14.091], [0.65, 1.603, 20.113], [9.384, 5.698, 21.794], [7.225, 9.92, 16.794], [2.95, 1.054, 14.388], [9.394, 9.69, 23.37], [9.394, 8.22, 21.986], [1.213, 5.547, 15.878], [0.629, 6.648, 20.091], [3.652, 1.952, 17.62], [0.646, 8.535, 23.807], [5.262, 10.232, 17.806], [3.905, 0.406, 16.306], [5.054, 3.474, 17.152], [7.636, 1.854, 22.269], [5.894, 9.687, 23.37], [7.025, 4.278, 16.975], [5.985, 6.718, 17.728], [5.888, 0.445, 21.787], [7.632, 5.73, 23.747], [7.641, 7.105, 22.274], [4.138, 0.478, 23.743], [2.382, 2.966, 21.99], [9.389, 0.445, 21.783], [2.377, 5.694, 21.791], [4.516, 7.453, 15.015], [7.726, 1.732, 20.165], [4.181, 6.924, 20.183], [7.671, 9.789, 13.473], [0.635, 5.727, 23.752], [2.392, 9.687, 23.375], [9.423, 9.646, 16.334], [9.383, 2.972, 21.981], [0.443, 0.28, 14.277], [8.05, 0.216, 11.618], [0.251, 0.725, 16.447], [0.64, 8.317, 17.249], [6.516, 1.353, 14.14], [4.97, 2.204, 15.522], [0.128, 9.507, 18.845], [9.551, 9.184, 14.192], [2.12, 9.981, 16.672], [0.762, 4.161, 17.202], [1.234, 3.375, 14.051], [4.911, 8.836, 12.5], [4.01, 6.585, 16.713], [9.108, 5.614, 15.31], [6.184, 2.216, 18.311], [2.338, 7.011, 17.9], [7.617, 1.095, 15.955], [3.44, 3.298, 14.196], [7.52, 4.602, 19.705], [3.966, 4.645, 15.914]]}, "structure_after_r2SCAN": {"cell_angstrom": [10.5, 10.5, 29.0], "elements": "Si O Si O O O O O O Si O O Si O O O Si O O O Si O O O Si O O O O O Si O Si Si Si Si Si Si O O O O O Si Si O O O Si O O Si O Si Si O O Si O Si O O O O Si O O O O O Si O O O O Hf O O O O Hf O O Hf O Hf Hf O O O O O Hf O Hf O Hf O Hf Hf Hf O Hf O Hf O Hf O Hf O O Hf O O Hf O Hf O O O O O O Hf Hf Hf Hf O O O O Hf O O O O O O O O O Hf O O O In In In Ho O O In O In O O In O O O O Ho O O", "tags": "11010110011110111000000011111010111100011100100100101001100110111001000112222112122212121111211211121212221122211211221112111221122222221111221211111111111111111111", "positions_angstrom": [[0.935, 4.23, 12.734], [10.226, 3.682, 11.75], [9.562, 9.841, 6.48], [0.402, 7.724, 14.931], [8.583, 8.67, 5.872], [2.53, 4.418, 12.084], [1.667, 1.407, 12.073], [3.155, 3.699, 8.036], [9.185, 4.072, 5.776], [3.532, 5.59, 11.463], [1.704, 0.221, 9.712], [10.225, 8.641, 12.036], [7.88, 7.622, 9.598], [2.905, 9.26, 7.768], [3.462, 8.836, 10.269], [5.828, 3.08, 10.052], [2.265, 9.268, 9.304], [1.441, 1.63, 7.471], [7.373, 2.01, 5.955], [2.531, 6.176, 7.485], [7.741, 3.559, 6.406], [5.068, 5.57, 7.765], [2.299, 7.861, 5.545], [6.284, 1.317, 8.227], [1.911, 0.357, 13.327], [1.44, 2.78, 9.781], [8.59, 9.108, 10.122], [5.062, 2.569, 12.628], [8.327, 2.021, 12.654], [8.574, 0.166, 7.497], [6.662, 5.78, 11.758], [7.752, 3.458, 8.062], [3.53, 8.551, 11.876], [7.022, 2.512, 9.143], [5.171, 2.001, 11.131], [8.674, 3.209, 11.604], [7.122, 0.737, 6.97], [2.515, 6.272, 5.868], [0.587, 4.054, 7.491], [2.477, 9.487, 12.674], [6.114, 0.702, 11.2], [3.391, 5.593, 9.861], [2.121, 0.061, 5.567], [1.067, 1.28, 5.902], [0.265, 6.123, 14.692], [4.037, 5.784, 5.391], [10.129, 0.573, 5.568], [0.935, 8.354, 9.606], [3.575, 5.255, 8.32], [0.416, 9.106, 6.992], [7.679, 4.496, 11.602], [7.108, 8.424, 6.571], [0.534, 5.75, 13.129], [5.492, 5.781, 6.205], [1.964, 9.177, 6.442], [6.793, 6.78, 10.424], [5.088, 5.293, 11.82], [1.657, 3.068, 8.207], [7.347, 8.009, 8.131], [2.144, 1.52, 10.54], [9.336, 6.91, 9.864], [6.373, 9.893, 6.412], [3.06, 7.0, 12.06], [3.736, 1.654, 10.488], [10.11, 8.226, 10.523], [0.985, 2.749, 5.193], [1.237, 5.369, 5.32], [8.329, 2.262, 10.185], [6.233, 7.219, 5.939], [6.572, 4.59, 5.879], [0.334, 4.105, 5.89], [6.996, 6.634, 13.057], [7.795, 10.047, 18.609], [2.597, 8.231, 21.705], [0.834, 3.297, 23.52], [4.346, 7.117, 21.992], [6.092, 5.71, 21.506], [4.318, 1.65, 19.886], [2.117, 4.096, 18.798], [7.85, 0.49, 23.457], [6.121, 0.697, 19.295], [4.342, 3.301, 23.518], [0.841, 0.488, 23.463], [4.34, 1.866, 21.993], [9.512, 1.591, 17.75], [0.846, 7.114, 21.998], [9.424, 5.938, 19.368], [7.838, 3.3, 23.516], [5.662, 10.006, 15.037], [7.816, 7.076, 19.878], [7.561, 8.024, 15.447], [1.488, 2.15, 17.035], [9.589, 4.45, 23.093], [9.362, 6.953, 17.572], [6.119, 5.97, 19.343], [2.585, 0.454, 21.508], [9.651, 0.36, 19.344], [4.636, 4.796, 18.404], [8.19, 3.059, 18.144], [2.588, 4.449, 23.093], [2.534, 2.161, 18.987], [6.09, 2.982, 21.698], [2.698, 5.932, 19.369], [4.339, 5.741, 23.459], [0.836, 1.864, 21.991], [4.352, 8.549, 23.52], [7.954, 6.254, 16.371], [9.813, 4.378, 18.076], [6.091, 4.451, 23.087], [7.846, 8.55, 23.518], [6.097, 8.234, 21.696], [6.064, 8.247, 13.926], [0.811, 1.62, 19.847], [9.589, 5.71, 21.512], [7.391, 9.866, 16.598], [3.028, 0.988, 14.32], [9.599, 9.702, 23.089], [9.6, 8.232, 21.704], [1.392, 5.58, 15.715], [0.823, 6.638, 19.798], [3.836, 1.922, 17.409], [0.851, 8.546, 23.525], [5.429, 10.192, 17.623], [4.044, 0.338, 16.164], [5.222, 3.437, 16.894], [7.842, 1.866, 21.987], [6.099, 9.699, 23.088], [7.176, 4.249, 16.652], [6.197, 6.739, 17.44], [6.094, 0.457, 21.506], [7.837, 5.742, 23.465], [7.846, 7.117, 21.992], [4.343, 0.49, 23.461], [2.587, 2.978, 21.708], [9.595, 0.456, 21.502], [2.582, 5.706, 21.51], [4.603, 7.434, 14.833], [7.931, 1.76, 19.884], [4.383, 6.931, 19.905], [7.754, 9.764, 13.251], [0.84, 5.739, 23.47], [2.598, 9.699, 23.093], [9.501, 9.61, 16.142], [9.588, 2.984, 21.7], [0.511, 0.205, 14.123], [8.052, 0.193, 11.424], [0.404, 0.62, 16.295], [0.826, 8.221, 17.065], [6.596, 1.274, 13.993], [5.096, 2.15, 15.301], [0.304, 9.546, 18.555], [9.594, 9.089, 14.053], [2.285, 9.898, 16.494], [0.95, 4.055, 16.892], [1.274, 3.347, 14.018], [5.037, 8.787, 12.317], [4.169, 6.472, 16.506], [9.295, 5.56, 15.067], [6.351, 2.224, 18.066], [2.534, 7.014, 17.679], [7.694, 1.068, 15.78], [3.499, 3.174, 14.047], [7.693, 4.617, 19.376], [4.078, 4.565, 15.643]]}, "notes_on_the_results": {"known_limit": "Where our DFT code holds a lanthanide's 4f shell in the core, it uses pslibrary's PAW files with an added f projector. That projector was set by agreement with VASP, so a repeat in VASP isn't wholly independent. "}, "run_times": ["melt and quench of 2 cells with the learned potential PET-MAD, 64 runs (164 atoms): 1,989 to 6,169 s each on 4 vCPUs (AMD EPYC, Intel Xeon).", "r²SCAN relaxation in our DFT code, 128 runs (164 atoms): 141 to 1,187 s each on 16 vCPUs (AMD EPYC, Intel Xeon).", "HSE06 single point in our DFT code, 4 runs (164 atoms): 423 to 1,317 s each on 16 vCPUs (AMD EPYC, Intel Xeon)."]}